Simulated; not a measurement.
{"formula": "Ba4Bi2S", "space_group": "I4/mmm", "property": "band gap", "method": {"name": "HSE06, without phonons or spin–orbit coupling, but for the values that name the coupling", "program": "dft", "known_error": "In our tests on 56 compounds of Tl, Pb or Bi, HSE06 without spin–orbit coupling missed the measured gap by 0.5 eV on average, and was usually too wide."}, "notes": ["The change that spin–orbit coupling makes to the gap is from HSE06 made self-consistent with it.", "The gap with the coupling is the one to compare with measurement.", "In our tests on 16 gaps under 4 eV, HSE06 with the coupling was 0.2 eV narrower than measured on average, and it can be 1 eV narrower in an ionic crystal.", "The remaining notes are on the crystal's structure and ground state.", "The ground state's two gaps alone don't show whether spin–orbit coupling has inverted the bands."], "caution": "Some of these results are doubtful; see the notes after them.", "structure": {"cell": {"a": 5.806, "c": 18.372}, "sites": [["Ba", "4c", 0, 0.5, 0], ["Ba", "4e", 0, 0, 0.1773], ["Bi", "4e", 0, 0, 0.3672], ["S", "2a", 0, 0, 0]], "relaxed_in": "r²SCAN+rVV10", "starting_structure": "a calculated one from the Open Quantum Materials Database"}, "values": {"band_gap_eV": 1.0, "gap_type": "direct", "valence_top_at": "Γ", "conduction_bottom_at": "Γ", "least_direct_gap_eV": 1.0, "band_gap_with_spin_orbit_eV": 0.54, "least_direct_gap_with_spin_orbit_eV": 0.54}, "ground_state": {"method": "r²SCAN+rVV10", "program": "dft", "energy_above_hull_meV_per_atom": 96, "band_gap_eV": 0.85, "band_gap_with_spin_orbit_eV": 0.46, "magnetic_order": "none"}, "notes_on_the_results": {"notes": ["In so narrow a gap the coupling may have inverted the bands, which this calculation doesn't check."]}, "run_times": {"this_property": ["HSE06 single point with band energies, 3 runs (7 atoms): from 13 s (25 k-points, bands at 4 k-points) to 21 s (75 k-points, bands at 4 k-points) on 16 vCPUs (AMD EPYC), summing to 47 s.", "HSE06+SOC single point with band energies (7 atoms, 32 k-points, bands at 1 k-point): 57 s on 16 vCPUs (AMD EPYC).", "Together these used 28 vCPU-minutes."]}}